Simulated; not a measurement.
{"fragment": "Al(iPr-amd)Cl", "formula": "AlC8H17N2Cl", "abbreviations": {"iPr-amd": "N,N'-diisopropylacetamidinate, C8H17N2"}, "face": "Ni₂Al₃(10-11)", "about": "Part of a network of reactions for the thermal atomic layer deposition of Ni2Al3 on itself. The slab was cut from the crystal at rev-vdW-DF2's lattice (a = 4.023, c = 4.895 Å), and is 8.5 Å thick, with its lowest 56% of atoms held and Al outermost. In rev-vdW-DF2 it had the lowest surface energy of 27 endings of 9 low-index faces that aren't polar, each in its smallest cell, at chemical potentials midway between those of the film's equilibria with its two neighbouring solids. In rev-vdW-DF2's tests of this slab with Cl, CO and an adatom, a finer k-mesh than the energies' moved an energy of adsorption by up to 0.01 eV (0.9%), a wider cell (where the site was the same) by 0.01 eV (0.9%), and more held layers by 0.04 eV (2.9%), where the percentages are of those energies' mean size.", "method": "Plane-wave PAW DFT. rev-vdW-DF2 made the structures and vibrations, from starts that learned potentials proposed, and r²SCAN+rVV10, optB88-vdW and RPBE are single points on those structures. optB88-vdW is close kin to rev-vdW-DF2, so their agreement shows little, and RPBE has no dispersion, so it binds large fragments too weakly. A star marks what is adsorbed. Each fragment is alone in its cell on a clean face, where a film that grows is crowded and rough. Energies are electronic, with no zero-point energy unless they say so. The slab is Al96Ni48, with its lowest 80 atoms held, in a cell of 1.93 nm² by 27.5 Å, with a dipole correction. Its k-mesh is 2×2 shifted for structures and 3×3 for energies, which are extrapolated from a Gaussian smearing of 0.2 eV. Each energy had a search for lower electronic states. rev-vdW-DF2's also tested for a magnet, and the other methods have spin only where it found one. Free molecules and solids were relaxed in rev-vdW-DF2 too, in cells and meshes of their own, and each method has one cutoff for them and the slab. Atoms count as bonded within 1.22 times the sum of their covalent radii plus 0.1 Å, and hollows of different stacking aren't told apart. Wavenumbers are with the slab held still, so by the reduced mass the stretch of a bond to one of its atoms is too low, by up to about half where that atom is much the lighter.", "search": "The learned potential PET-MAD relaxed 112 starts, which were made by docking it at random sites. It then tried 96 changes to the lowest. Another learned potential relaxed 144 more starts. DFT relaxed 4 of the proposed structures.", "known_errors": ["Against 9 binding energies of H, O and small molecules on Ru, Rh and Ir, derived from measurements, the mean absolute error was 0.33 eV (29% of the mean size) in rev-vdW-DF2, 0.49 (43%) in r²SCAN+rVV10, 0.33 (29%) in optB88-vdW and 0.29 (25%) in RPBE. In rev-vdW-DF2, all of them were too strong. RPBE's error is mostly that of NH₃ and two alkanes, which it binds too weakly or not at all. In rev-vdW-DF2, 7 differences between them of over 0.2 eV (0.61 on average) were 25% off, and 100% had the right sign. So rev-vdW-DF2 missed our pass mark (0.2 eV and 25%, with differences under 50% off and 85% right in sign). Trends between faces are barely tested. No measured case had a halogen, a precursor or a large ligand, or was on Mo or a compound.", "In all 26 whole reactions that were checked against tabulated enthalpies (of metal halides, carbonyls and RuO₄), all four methods put the way from the gaseous precursor to the film too far uphill, by a mean 1.6 to 1.9 eV a molecule (47% to 57% of the mean size). Their spread doesn't show this error, and how it's shared among the steps is unknown.", "A random 75 early fragments were searched again, about three times as hard and from another seed. In rev-vdW-DF2 that found a state over 0.1 eV lower (3% of a mean formation energy) in 6 of them, by at most 0.8 eV. The larger ones among them had had about 50 to 65 starts on PET-MAD, where later ones have 112."], "first_starts_that_became_something_else_on_PET-MAD": {"Al(iPr-amd)* + Cl*": 6}, "formation_energy_eV": {"reaction": "Al(solid) + 8 CH4(g) + 2 NH3(g) + HCl(g) → Al(iPr-amd)Cl* + 11 H2(g)", "rev-vdW-DF2": 2.47, "r²SCAN+rVV10": 3.23, "optB88-vdW": 2.03, "RPBE": 6.28, "range": "4.25 eV, 121% of their mean size (1.20 eV without RPBE)", "signs": "agree"}, "in_rev-vdW-DF2": {"bonded": "Al to 3 Al; C to 1 Al; N to 1 Al (×2)", "bonds_to_the_slab_Å": {"Al1–Al(s)": [2.52, 3.05, 3.05], "C6–Al(s)": [2.08], "N7–Al(s)": [2.02], "N18–Al(s)": [2.02]}, "own_bonds_Å": {"Al1–C6": 2.5, "C2–C6": 1.52, "Al1–N7": 1.97, "C6–N7": 1.57, "N7–C8": 1.51, "C8–C10": 1.53, "C8–C14": 1.53, "Al1–N18": 1.97, "C6–N18": 1.57, "N18–C19": 1.51, "C19–C21": 1.53, "C19–C25": 1.53, "Al1–Cl29": 2.17}, "bader_charge_e": "not given, as its basins were doubtful", "work_function_eV": {"clean": 3.88, "with_it": 3.75}, "largest_move_of_a_slab_atom_Å": 0.4, "poses_and_their_eV_above_it_on_the_structures_mesh": [["Al to 3 Al; C to 1 Al; N to 1 Al (×2)", 0.0], ["Al to 3 Al; C to 1 Al; N to 1 Al (×2)", 0.07], ["Al to 3 Al; Cl to 1 Al", 0.66], ["Al to 4 Al; N to 1 Al; Cl to 1 Al", 0.82]], "structure_Å": "Al1 0.00 0.00 2.29; C2 -2.91 1.96 3.20; H3 -2.56 1.72 4.21; H4 -3.95 1.61 3.11; H5 -2.97 3.05 3.11; C6 -2.07 1.39 2.07; N7 -1.95 -0.18 2.14; C8 -2.65 -0.91 3.25; H9 -2.46 -0.36 4.19; C10 -4.17 -1.05 3.07; H11 -4.39 -1.80 2.29; H12 -4.68 -0.12 2.79; H13 -4.63 -1.42 4.00; C14 -2.08 -2.32 3.42; H15 -0.99 -2.33 3.55; H16 -2.54 -2.79 4.30; H17 -2.33 -2.94 2.54; N18 -0.57 1.88 2.13; C19 -0.16 2.80 3.25; H20 -0.59 2.41 4.19; C21 1.37 2.80 3.42; H22 1.85 3.26 2.54; H23 1.78 1.79 3.56; H24 1.64 3.40 4.30; C25 -0.60 4.26 3.07; H26 -0.43 4.82 4.01; H27 -1.65 4.38 2.79; H28 0.03 4.75 2.30; Cl29 0.73 -0.49 4.28; Al(s) 0.69 -0.46 -0.09; Al(s) -2.08 -0.89 0.25; Al(s) 0.04 2.27 0.25; Al(s) -2.76 1.86 0.17"}, "run_times": ["a search for a fragment's poses with the learned potential PET-MAD (173 atoms): 1,431 s on 16 vCPUs (Intel Xeon).", "relaxations with a learned potential, and not DFT (173 atoms): 43 s on one shared H100.", "rev-vdW-DF2 relaxation of a slab, 5 runs (144 to 173 atoms): 128 to 790 s each on 16 vCPUs (AMD EPYC, Intel Xeon).", "rev-vdW-DF2 single point on a slab, with a search for lower electronic states, 2 runs (144 atoms): 99 to 707 s each on 16 vCPUs (AMD EPYC, Intel Xeon).", "r²SCAN+rVV10 single point on a slab, with a search for lower electronic states, 2 runs (144 to 173 atoms): 380 to 459 s each on 16 vCPUs (AMD EPYC, Intel Xeon).", "optB88-vdW single point on a slab, with a search for lower electronic states, 2 runs (144 to 173 atoms): 102 to 139 s each on 16 vCPUs (AMD EPYC).", "RPBE single point on a slab, with a search for lower electronic states, 2 runs (144 to 173 atoms): 76 to 197 s each on 16 vCPUs (AMD EPYC, Intel Xeon).", "a run of the DFT code that needed more memory (173 atoms): 294 s on 16 vCPUs (AMD EPYC).", "rev-vdW-DF2 single point on a slab, with a search for lower electronic states (173 atoms): 340 s on 32 vCPUs (AMD EPYC).", "rev-vdW-DF2 force constants of an adsorbate by finite differences in the DFT code, 5 runs (173 atoms): 1,101 to 2,774 s each on 16 vCPUs (AMD EPYC, Intel Xeon)."]}